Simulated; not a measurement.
{"formula": "NaCo2AlF8", "space_group": "P2/m", "property": "magnetic ground state among collinear orders", "method": {"name": "r²SCAN+U (U = 2.3 eV on Co)", "program": "dft", "known_error": "On oxides and halides with a U in our tests, it told rightly whether a magnet has a net moment or is an antiferromagnet in 158 of 184, missed measured ordered moments by 0.3 μB on average, and gave an order to 10 of 11 that really have none. Its competing phases and elements may have used any of our builds. Put on one zero, their energies agreed within 0.13 meV per atom in nine of ten, but about one magnetic run in fifty ended in another state."}, "notes": ["The moments are spins alone, and a site's is that within a sphere whose radius is about 0.4 of its atom's shortest bond.", "A label such as F2 counts that element's sites, in the structure's order.", "In our tests on five chlorides and bromides, the gap in r²SCAN with a U was up to 1.5 eV too narrow. We have tested no fluoride, whose gap may be several eV too narrow.", "With a U, an order of the d orbitals can distort a crystal far more than it really does."], "caution": "Some of these results are doubtful; see the notes after them.", "values": {"magnetic_order": "antiferromagnetic", "kind_of_order_is_decided_in_this_method": true, "net_moment_μB_per_formula_unit": 0.0, "site_moments_μB": {"Co": [2.64, -2.64], "F2": [0.04, -0.04]}, "list_of_orders": [{"order": "the ground state's order (spins opposed in none of the Co–Co pairs at 3.13 Å, all at 3.19 Å, all at 4.65 Å and none at 4.68 Å)", "energy_meV_per_magnetic_atom": -2.3}, {"order": "spins opposed in none of the Co–Co pairs at 3.13 Å, all at 3.19 Å, none at 4.65 Å and all at 4.68 Å", "energy_meV_per_magnetic_atom": -2.2}, {"order": "spins opposed in none of the Co–Co pairs at 3.13 Å, all at 3.19 Å, all at 4.65 Å and all at 4.68 Å", "energy_meV_per_magnetic_atom": -2.2}, {"order": "spins opposed in none of the Co–Co pairs at 3.13 Å, all at 3.19 Å, none at 4.65 Å and none at 4.68 Å", "energy_meV_per_magnetic_atom": -1.8}, {"order": "spins opposed in all of the Co–Co pairs at 3.13 Å, all at 3.19 Å, none at 4.65 Å and all at 4.68 Å", "energy_meV_per_magnetic_atom": -1.1}, {"order": "parallel spins", "energy_meV_per_magnetic_atom": 0}]}, "structure": {"cell": {"a": 4.647, "b": 6.322, "c": 4.682, "beta": 90.85}, "sites": [["Na", "1a", 0, 0, 0], ["Co", "2l", 0.5, 0.2525, 0.5], ["Al", "1b", 0, 0.5, 0], ["F", "2m", 0.3293, 0, 0.6947], ["F", "2n", 0.2845, 0.5, 0.7202], ["F", "4o", 0.1885, 0.2952, 0.1923]], "relaxed_in": "r²SCAN+U (U = 2.3 eV on Co)", "starting_structure": "a calculated one from the Alexandria database"}, "ground_state": {"method": "r²SCAN+U", "program": "dft", "energy_above_hull_meV_per_atom": 35}, "notes_on_the_results": {"notes": ["By their coarse meshes of k-points, the list's energies can be several meV off.", "The crystal's relaxation began in space group Cmmm with 12 atoms in the primitive cell, and didn't keep that symmetry.", "Spins are parallel out to 3.13 Å, and opposed in all of the Co–Co pairs at 3.19 Å. The spins form (110) layers 1.9 Å apart, two up and two down.", "This is the lowest state found from 17 collinear starts. The list's distances and energies, per Co, are from rougher runs with fewer k-points, on the structure relaxed from parallel spins. With the full k-points, and relaxed only where that promised a gain, this state lies 2.3 meV per Co below parallel spins. Relaxing this order promised next to no gain, so its structure is the one to which the parallel start relaxed. The list leaves out further states, from −1.0 up.", "The electrons with a U may settle in several states, and this is the lowest that a search found in this cell. The orbitals with a U have less symmetry than the starting structure, and the atoms were free to follow."]}}